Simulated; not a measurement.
{"step": "Ir(cod)(Cp)* + H* → Ir(cod)* + CpH*", "covered_by": "H*, 10 in the cell, or 5.5 a nm²", "abbreviations": {"cod": "1,5-cyclooctadiene, C8H12", "CpH": "cyclopentadiene, C5H6", "Cp": "cyclopentadienyl, C5H5"}, "face": "Ir(211)", "about": "Part of a network of reactions for the thermal atomic layer deposition of Ir on itself. The slab was cut from the crystal at rev-vdW-DF2's lattice (a = 3.859 Å), and is 8.5 Å thick, with its lowest 50% of atoms held. It has (111) terraces three atoms wide, between (100) steps. In rev-vdW-DF2's tests of this slab with Cl, CO and an adatom, a finer k-mesh than the energies' moved an energy of adsorption by up to 0.008 eV (0.4%), a wider cell (where the site was the same) by 0.009 eV (0.5%), and more held layers by 0.02 eV (1.2%), where the percentages are of those energies' mean size.", "method": "Plane-wave PAW DFT in our DFT code. rev-vdW-DF2 made the structures and vibrations, from starts that learned potentials proposed, and r²SCAN+rVV10, optB88-vdW and RPBE are single points on those structures. optB88-vdW is close kin to rev-vdW-DF2, so their agreement shows little. RPBE has no dispersion, so it binds large fragments too weakly, to the slab and to each other. A star marks what is adsorbed. Energies are electronic, with no zero-point energy unless they say so. PET-MAD ran with D3 dispersion. The slab is Ir120, with its lowest 60 atoms held, in a cell of 1.82 nm² by 27.5 Å, with a dipole correction. Its k-mesh is 2×2 shifted for structures and 2×2 shifted for energies, which are extrapolated from a Gaussian smearing of 0.2 eV. Each energy had a search for lower electronic states. rev-vdW-DF2's also tested for a magnet, and the other methods have spin only where it found one. In a bond or a structure the slab's atoms are marked (s) and the layer's (l), and z is from the slab's highest atom under the layer alone. Atoms count as bonded within 1.22 times the sum of their covalent radii plus 0.1 Å, and hollows of different stacking aren't told apart. Wavenumbers are with the slab held still, so by the reduced mass the stretch of a bond to one of its atoms is too low, by up to about half where that atom is much the lighter. The layer is held still too, so the stretch of a heavy atom's bond to one of its light atoms can be several times too low. The layer's copies are spectators, and whatever the equation names is added to them. Every structure has that same count, which stay whole on the slab but are arranged anew, and its energy is taken against the layer alone, as its own search arranged it, which needn't be the lowest way. What is added can squeeze the spectators into the rest of a small cell, which can cost more than on a wide face at this coverage. Only a metal atom that is added, bare or in a complex, may bond to spectators, and not if one of its ligands is their like. Any other bond to one counts as another species, and so as another step. Whether such a layer would form, or last at a process's temperature, isn't tested here. Each reactant and product is at its lowest found, in a cell of its own with the whole layer. But Ir(cod)(Cp)* was sought by landing the free molecule, so a lower form may lie behind a barrier. A path may pass through such a form, and the values still count from the given one.", "the_layer_alone_in_rev-vdW-DF2": {"copies_by_their_bonds": {"H to 2 Ir": 10}}, "search": "The learned potential PET-MAD began 64 scans, and refined the lowest. A further search put DFT's top on the clean face among the spectators. Another search began from a low pose of Ir(cod)(Cp)* that DFT had relaxed. DFT tried only the lowest few paths, and a lower one may exist. Moves between sites, of the spectators too, are taken to be faster than the step.", "known_errors": ["Against 15 barriers of small molecules on Ru, Rh, Ir and NiAl, derived from measurements (three are those of functionals that match molecular beams, one of them RPBE), the mean absolute error was 0.41 eV (46% of the mean size) in rev-vdW-DF2, 0.50 (55%) in r²SCAN+rVV10, 0.35 (39%) in optB88-vdW and 0.16 (18%) in RPBE. On average rev-vdW-DF2 put the 7 from the gas 0.56 eV (77%) too low, the 5 splittings on the surface 0.29 eV (31%) too low and the 3 recombinations 0.28 eV (22%) too high. In rev-vdW-DF2, 29 differences between them of over 0.2 eV (0.87 on average) were 58% off, and 86% had the right sign. So rev-vdW-DF2 missed our pass mark (0.2 eV and 25%, with differences under 50% off and 85% right in sign). RPBE met it. Trends between faces are barely tested. No measured case had a halogen, a precursor or a large ligand, or was on Mo or a silicide.", "In all 26 whole reactions that were checked against tabulated enthalpies (of metal halides, carbonyls and RuO₄), all four methods put the way from the gaseous precursor to the film too far uphill, by a mean 1.6 to 1.9 eV a molecule (47% to 57% of the mean size). Their spread doesn't show this error, and how it's shared among the steps is unknown.", "That check is of clean faces. Among spectators only two values were checked, water's binding among O on Ru and CO's barrier to burning among O on Rh (with 0.44 of a layer, against the measured 0.5), and the mean absolute error was 0.18 eV (20% of the mean size) in rev-vdW-DF2, 0.33 (37%) in r²SCAN+rVV10, 0.18 (21%) in optB88-vdW and 0.27 (30%) in RPBE. These are too few for a pass.", "A lower arrangement may exist. A fragment that is no step's reactant has seldom had such a start.", "Of 161 random states and tops on covered faces, a search twice as long from another seed found one lower by over 0.1 eV for 29 (18%), by 1.12 eV at most, and only a higher one for 25. It found one for 1 of the 2 that had none.", "In 14 random cases with no spin in the narrower cells, VASP's r²SCAN+rVV10 gave the saddles' heights over their two ends within 0.008 eV of this program's on average (1.0% of their mean size), and 0.04 eV at worst."], "outcome": "The top is a saddle that was converged on DFT's forces, with a negative curvature along its mode. DFT relaxations from its two sides gave the structures before and after it. Those could stop at 0.05 eV/Å, so either may be a shelf and no true minimum. It's the highest point of a path of several stages, not all of which DFT followed. The reactants are still whole on both sides of this saddle, so it only changes how they're bound. A further search went on from there towards the products, and its top lies 0.60 eV lower in rev-vdW-DF2, though that is no converged saddle.", "top_above_the_reactants_eV": {"clean": {"rev-vdW-DF2": 1.32, "r²SCAN+rVV10": 1.43, "optB88-vdW": 1.11, "RPBE": 1.0}}, "rise_of_the_top_from_the_clean_face_eV": {"rev-vdW-DF2": 1.62, "r²SCAN+rVV10": 1.66, "optB88-vdW": 1.72, "RPBE": 1.65, "range": "0.10 eV, 6% of their mean size (0.10 eV without RPBE)", "signs": "agree"}, "rates": {"about": "By transition-state theory, at kT/h over the highest in free energy of the top and the two sides, with no tunnelling, diffusion or count of equivalent paths. Where two fragments meet, a constant is per site, and is to be multiplied by both coverages. The adsorbate's atoms vibrate harmonically on a rigid slab, with imaginary modes and those under 50 cm⁻¹ raised to that, which understates the entropy of what is loosely bound. They leave out the layer's own vibrations and the entropy of its arrangements. The products apart have no energy here, so no rise to them is counted.", "°C": [200, 300, 400]}, "in_rev-vdW-DF2": {"apart": {"Ir(cod)(Cp)*": "Ir to 2 Ir; C to 1 Ir (×4); Ir to a spectator's H", "H*": "H to 2 Ir"}, "along_the_path": {"before": {"eV_against_the_top_on_the_structures_mesh": -0.06, "parting_Ir1–C24_Å": 2.23, "forming_C28–H32_Å": 2.84, "bonded": "Ir to 2 Ir; C to 1 Ir (×4); H to 3 Ir"}, "top": {"eV_against_the_top_on_the_structures_mesh": 0.0, "parting_Ir1–C24_Å": 2.22, "forming_C28–H32_Å": 2.29, "bonded": "Ir to 2 Ir; C to 1 Ir (×4); H to 3 Ir"}, "after": {"eV_against_the_top_on_the_structures_mesh": -0.09, "parting_Ir1–C24_Å": 2.21, "forming_C28–H32_Å": 1.88, "bonded": "Ir to 2 Ir; C to 1 Ir (×4); H to 3 Ir"}}, "at_the_top": {"bonds_to_the_slab_Å": {"Ir1–Ir(s)": [2.65, 2.7], "C22–Ir(s)": [2.14], "C26–Ir(s)": [2.15], "C28–Ir(s)": [2.26], "C30–Ir(s)": [2.2], "H32–Ir(s)": [1.71, 1.72, 1.74]}, "own_bonds_Å": {"Ir1–C2": 2.17, "Ir1–C4": 2.21, "C2–C4": 1.42, "C4–C6": 1.52, "C6–C9": 1.53, "Ir1–C12": 2.21, "C9–C12": 1.51, "Ir1–C14": 2.17, "C12–C14": 1.42, "C14–C16": 1.53, "C2–C19": 1.51, "C16–C19": 1.55, "Ir1–C24": 2.22, "C22–C24": 1.5, "C24–C26": 1.5, "C26–C28": 1.5, "C22–C30": 1.5, "C28–C30": 1.43}, "bader_charge_e": 0.06, "bader_charges_e": {"Ir1": 0.35, "C2": -0.07, "C4": -0.1, "C6": 0.04, "C9": 0.03, "C12": -0.08, "C14": -0.07, "C16": 0.04, "C19": 0.05, "C22": -0.08, "C24": -0.05, "C26": -0.1, "C28": -0.09, "C30": -0.08}, "work_function_eV": {"the_layer_alone": 5.71, "with_it": 4.55}, "wavenumbers_cm-1": "307i 44 55 82 91 107 117 156 170 208 224 238 244 269 304 330 372 384 415 448 450 485 497 577 604 631 667 691 735 742 768 787 802 807 828 846 849 861 870 909 911 921 944 953 959 966 972 990 1007 1029 1035 1039 1047 1087 1149 1157 1168 1181 1197 1215 1220 1227 1259 1265 1272 1281 1295 1310 1332 1337 1357 1386 1416 1422 1437 1439 1444 1456 1677 2775 2856 2904 2912 2921 2932 2949 2967 2968 2989 3015 3020 3027 3036 3044 3075 3088", "to_the_nearest_spectators_Å": ["H10–H(l) 2.41", "C22–H(l) 2.41", "H10–H(l) 2.60"], "structure_Å": "Ir1 0.00 0.00 1.47; C2 0.64 -1.38 3.02; H3 0.23 -2.38 2.80; C4 1.79 -0.99 2.30; H5 2.16 -1.70 1.54; C6 2.85 -0.08 2.89; H7 3.81 -0.31 2.39; H8 3.00 -0.34 3.96; C9 2.55 1.41 2.73; H10 3.21 1.83 1.94; H11 2.79 1.98 3.64; C12 1.12 1.70 2.32; H13 0.98 2.57 1.66; C14 0.04 1.35 3.17; H15 -0.85 1.98 3.11; C16 0.28 0.66 4.51; H17 1.21 1.06 4.95; H18 -0.53 0.94 5.21; C19 0.37 -0.88 4.42; H20 -0.56 -1.34 4.79; H21 1.16 -1.26 5.09; C22 -2.48 -1.71 1.96; H23 -2.23 -2.59 2.56; C24 -1.97 -0.38 2.43; H25 -1.76 -0.31 3.50; C26 -2.95 0.62 1.91; H27 -3.09 1.54 2.48; C28 -4.21 -0.14 1.59; H29 -5.20 0.29 1.72; C30 -3.93 -1.54 1.62; H31 -4.67 -2.32 1.82; H32 -3.59 0.68 -0.45; Ir(s) -1.97 1.04 0.05; Ir(s) -1.50 -1.74 0.06; Ir(s) -4.05 -0.97 -0.50; Ir(s) -4.61 2.01 -0.80; H(l) 5.31 1.08 1.01; H(l) -0.71 -3.02 0.99; H(l) 4.70 3.76 1.04"}}, "notes": ["Some of the clean face's values are from a cell of another width."], "doubts": ["Some of these results are doubtful; see the notes after them."], "notes_on_the_results": {"doubts": ["Ir(cod)(Cp)* has a ring that lies on the surface, and holds its Ir by only one carbon, so it's well on the way to splitting.", "Ir(cod)(Cp)* on the clean face has a ring that lies on the slab, and holds its Ir by only one carbon, so it's well on the way to splitting.", "On the clean face, the new bond has already formed in the minimum before the top. DFT didn't follow the way there, so the barrier may be too low."]}, "run_times": ["a search for a fragment's layers with the learned potential PET-MAD (163 atoms): 3,599 s on 16 vCPUs (AMD EPYC).", "anneals by molecular dynamics, and relaxations with a learned potential, and not DFT (130 atoms): 64 s on one shared H100.", "relaxations with a learned potential, and not DFT (130 atoms): 1 s on one shared H100.", "rev-vdW-DF2 relaxation of a slab in our DFT code, 4 runs (130 atoms): 131 to 173 s each on 16 vCPUs (AMD EPYC).", "rev-vdW-DF2 single point on a slab in our DFT code, with a search for lower electronic states, 4 runs (130 to 162 atoms): 123 to 1,313 s each on 16 vCPUs (AMD EPYC, AMD EPYC 9755, Intel Xeon).", "a search for a fragment's poses with the learned potential PET-MAD (151 atoms): 768 s on 16 vCPUs (AMD EPYC).", "a search for a step's saddles with the learned potential PET-MAD, 5 runs (152 to 162 atoms): 2,002 to 7,906 s each on 16 vCPUs (AMD EPYC, Intel Xeon).", "a search for a fragment's poses among spectators with the learned potential PET-MAD (161 atoms): 1,756 s on 16 vCPUs (Intel Xeon).", "rev-vdW-DF2 search for a saddle and its ends in our DFT code, with the learned potential PET-MAD choosing the steps, 3 runs (162 atoms): 18,195 to 31,198 s each on 16 vCPUs (AMD EPYC, Intel Xeon).", "r²SCAN+rVV10 single point on a slab in our DFT code, with a search for lower electronic states, 2 runs (130 to 162 atoms): 235 to 772 s each on 16 vCPUs (AMD EPYC, AMD EPYC 9755).", "optB88-vdW single point on a slab in our DFT code, with a search for lower electronic states, 2 runs (130 to 162 atoms): 80 to 264 s each on 16 vCPUs (AMD EPYC, AMD EPYC 9755).", "RPBE single point on a slab in our DFT code, with a search for lower electronic states, 2 runs (130 to 162 atoms): 65 to 199 s each on 16 vCPUs (AMD EPYC, AMD EPYC 9755).", "rev-vdW-DF2 force constants of an adsorbate by finite differences in our DFT code, 6 runs (162 atoms): 3,295 to 5,592 s each on 16 vCPUs (AMD EPYC 9755)."]}